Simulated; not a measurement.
{"material": "amorphous SiO₂/largely crystalline HfO₂ with an oxide layer of 75% Al and 25% V", "family": "dipole layers between amorphous silica and largely crystalline hafnia", "design": {"dopant": "V", "codopant": "Al", "share": 75}, "added_cations_1e14_per_cm2": {"Al": 5.44, "V": 1.81}, "method": "Learned potentials made this structure. NEP89 quenched the two films, and PET-MAD relaxed them, and then, with every mass set to 25 u, melted the middle of the stack at 5000 K, held it at 3200 K for 4.5 ps, cooled it to 1400 K in 9 ps and then to 100 K, and relaxed it. r²SCAN at 500 eV (PAW, Γ point, dipole correction) then relaxed it for up to 12 steps, towards 0.12 eV/Å. Atoms tagged 0 stayed where the potentials put them, and those tagged 2 moved as one body. The undoped stacks' and crystalline oxides' values were calculated beforehand in the DFT code, with the same PAW files. A threshold shift is the vacuum step of a blank, which is the same stack with a layer of HfO₂, less this stack's.", "check_against_measurements": "This method missed its check: for six elements, differences between mean shifts were 0.32 V off, where 0.25 was allowed and predicting no change gives 0.44. That supports a large change's direction, and not its size. The other quantities are unchecked. Measured with Al alone, in other stacks: +40 mV for each 10¹⁴/cm² (Suarez-Segovia et al., IEEE Electron Device Letters), and +0.12 V for 0.56 nm of its oxide (Zheng et al., IEEE Transactions on Electron Devices, 2022). No measured shift was compared for V.", "limits": "There is no silicon channel, gate metal or fixed charge, and the layer was put at the interface by hand. The potentials have no explicit long-range electrostatics. PET-MAD's energies favour large dipoles more than r²SCAN's do, so it probably exaggerates differences between layers. The slab's free faces can set its gap. The melt's height is fixed by an assumed volume for each oxide, which the added thickness mostly repeats.", "note": "This is one small glass. Its step scatters from glass to glass by 0.6 to 1.2 V, depending on the layer, so only the mean of many is a prediction. A state's shares are as the DFT code divides it among the atoms, and another division would give other shares.", "zero_of_the_shifts": "The blank only adds HfO₂ to HfO₂, which should shift nothing, yet its vacuum step lies 0.26 ± 0.05 V from that of the stack with no layer, for an unknown cause. So the zero of these shifts is unsure by about that much, and those from the blank were mostly more negative than the measured ones.", "threshold_shift_of_all_cells_V": {"mean": 0.284, "standard_error": 0.077, "cells": 127, "mean_from_the_stack_with_no_layer": 0.555}, "r2SCAN": {"vacuum_step_hafnia_less_silica_eV": -1.835, "slab_gap_eV": 2.428, "highest_filled_state_shares": {"O": 0.95, "Si": 0.01, "Hf": 0.02, "Al": 0.01, "V": 0.01}, "lowest_empty_state_shares": {"O": 0.26, "Si": 0.01, "Hf": 0.02, "Al": 0.0, "V": 0.71}, "threshold_shift_V": 0.16, "largest_force_left_eV_per_angstrom": 0.109, "dopants": {"Al": {"effective_coordination_number": 4.33, "oxygen_bond_angstrom": 1.813, "share_of_its_oxygens_on_Si": 0.35, "share_of_its_oxygens_on_Hf": 0.65}, "V": {"effective_coordination_number": 4.1, "oxygen_bond_angstrom": 1.733, "share_of_its_oxygens_on_Si": 0.25, "share_of_its_oxygens_on_Hf": 0.5}}, "Si_O_Si_bridges": 42, "oxygens_on_one_Si": 12, "O_O_bonds": 0}, "structure_from_the_learned_potentials": {"cell_angstrom": [10.5, 10.5, 29.0], "elements": "O O O Si O O O Si Si Si O O O O Si O O O O O O O O O O Si Si O O O Si Si O Si O O Si O O O Si Si Si O Si O O Si O O O O O O O O Si O Si O O Si Si O Si O Si Si O Si O O O Hf O O Hf O O Hf O O O Hf O O Hf Hf Hf O O Hf Hf O O O Hf Hf O O O O O O O Hf O Hf Hf Hf O O O O O O O Hf O O Hf O O Hf O Hf O O O Hf Hf O Hf O O O O O O O O Hf Hf O Al Al O O O O O O Al O V Al O V O O O O O O Al Al", "tags": "1001110110101101100000101001101011100010000010100111001000101100001101112212211111121222211122112122221221111212122211112211211111112121122221211111111111111111111111", "positions_angstrom": [[6.224, 8.427, 12.78], [8.244, 7.063, 5.166], [1.873, 1.411, 6.985], [2.937, 2.68, 14.083], [5.209, 4.264, 10.288], [2.455, 6.39, 10.21], [1.326, 9.439, 7.254], [5.813, 6.879, 12.814], [10.007, 2.678, 9.668], [7.905, 9.722, 8.461], [6.272, 0.891, 11.888], [9.821, 8.393, 6.444], [8.626, 10.117, 12.312], [1.931, 2.999, 12.81], [4.308, 3.884, 6.374], [2.899, 0.954, 11.491], [6.117, 2.075, 9.463], [9.495, 9.501, 8.791], [7.973, 9.884, 5.25], [5.726, 4.216, 5.651], [7.394, 2.097, 5.518], [3.8, 10.243, 7.479], [9.178, 1.909, 13.516], [7.485, 3.846, 7.567], [7.231, 5.791, 9.224], [7.238, 3.66, 5.954], [0.405, 1.994, 6.734], [0.994, 2.664, 10.369], [6.661, 5.965, 11.752], [1.698, 5.361, 7.721], [6.067, 0.13, 15.748], [2.68, 9.256, 8.102], [7.014, 3.609, 14.031], [3.279, 10.096, 10.731], [9.091, 1.809, 10.728], [7.784, 0.582, 7.58], [1.443, 4.853, 6.19], [3.001, 4.612, 5.68], [4.217, 6.572, 12.475], [8.394, 4.509, 5.176], [8.338, 4.94, 8.425], [3.43, 1.327, 7.374], [1.965, 6.646, 8.66], [0.536, 7.417, 8.717], [6.068, 0.673, 10.301], [4.382, 4.26, 7.978], [9.331, 4.16, 9.465], [0.031, 8.687, 7.847], [7.431, 8.528, 7.422], [2.226, 9.836, 9.534], [0.452, 2.119, 15.901], [4.734, 10.289, 10.111], [0.649, 3.451, 6.097], [0.347, 5.81, 5.387], [7.142, 10.035, 9.814], [4.195, 2.248, 6.287], [9.213, 5.822, 5.702], [9.158, 5.789, 7.329], [6.016, 5.7, 10.29], [9.852, 1.128, 5.854], [3.278, 8.656, 11.472], [1.588, 1.891, 11.69], [8.248, 0.815, 6.026], [3.086, 7.684, 8.041], [8.273, 8.459, 6.007], [10.147, 2.132, 8.13], [3.667, 7.138, 11.038], [4.885, 3.137, 9.143], [3.798, 1.894, 8.847], [9.398, 0.987, 12.143], [4.436, 2.638, 13.52], [4.969, 6.933, 10.052], [9.106, 1.053, 21.558], [5.183, 9.89, 22.259], [2.33, 9.78, 19.876], [3.909, 2.747, 23.457], [5.382, 6.211, 21.947], [10.231, 10.056, 19.544], [9.414, 7.962, 21.098], [3.534, 4.375, 19.412], [10.48, 9.101, 14.651], [7.538, 2.366, 18.74], [10.028, 2.124, 18.93], [2.802, 7.773, 23.203], [10.306, 10.186, 17.106], [1.014, 4.423, 21.764], [5.276, 2.677, 21.916], [7.736, 1.011, 23.095], [0.345, 6.42, 21.746], [6.992, 10.337, 17.07], [7.747, 9.565, 19.289], [8.777, 0.499, 18.216], [2.562, 4.426, 23.066], [3.363, 9.728, 23.652], [8.926, 3.793, 21.217], [7.098, 6.981, 20.909], [10.444, 2.622, 22.024], [3.441, 0.907, 19.472], [5.982, 8.159, 22.748], [6.831, 5.998, 23.444], [3.768, 4.33, 21.421], [6.297, 4.396, 21.54], [1.586, 8.056, 18.311], [8.696, 9.532, 23.057], [1.108, 8.368, 22.294], [0.74, 6.181, 18.298], [9.218, 4.171, 15.179], [1.179, 10.483, 15.468], [8.775, 3.996, 19.189], [7.957, 7.632, 22.618], [0.503, 0.785, 12.18], [9.105, 2.68, 23.576], [1.127, 6.287, 16.052], [1.431, 2.756, 23.629], [1.533, 6.182, 23.508], [1.086, 0.764, 22.088], [4.405, 8.438, 17.944], [8.278, 7.393, 19.276], [6.857, 4.966, 16.358], [9.582, 7.317, 17.582], [10.194, 9.861, 21.495], [3.836, 7.8, 21.545], [2.356, 9.054, 15.949], [5.798, 2.412, 17.846], [6.12, 0.068, 23.834], [5.677, 6.122, 17.682], [4.818, 2.644, 19.76], [2.278, 2.706, 19.484], [9.86, 5.906, 19.842], [3.305, 8.003, 19.572], [1.045, 2.736, 17.806], [5.012, 9.494, 20.115], [7.868, 4.324, 22.942], [4.82, 4.169, 17.785], [6.399, 0.949, 21.53], [4.666, 6.182, 19.507], [2.025, 6.23, 20.015], [6.63, 2.763, 23.425], [9.261, 6.056, 22.954], [3.786, 0.951, 21.581], [3.987, 6.039, 23.466], [10.057, 7.458, 15.6], [2.662, 1.147, 23.227], [2.242, 4.709, 17.764], [5.982, 2.17, 14.027], [3.886, 8.366, 16.254], [4.014, 6.518, 16.28], [5.588, 1.744, 15.877], [10.233, 4.362, 17.841], [6.729, 0.446, 14.271], [2.757, 3.872, 15.188], [1.999, 0.794, 17.827], [6.965, 9.986, 12.752], [8.642, 6.502, 14.675], [7.427, 5.124, 14.801], [1.085, 9.786, 18.427], [7.436, 5.424, 18.768], [9.391, 2.531, 15.156], [5.082, 9.405, 15.54], [2.501, 1.205, 14.619], [6.744, 7.762, 17.974], [8.429, 1.814, 16.325], [4.911, 0.641, 18.169], [6.123, 6.188, 14.252], [6.002, 9.436, 18.54], [2.658, 5.342, 16.062]]}, "structure_after_r2SCAN": {"cell_angstrom": [10.5, 10.5, 29.0], "elements": "O O O Si O O O Si Si Si O O O O Si O O O O O O O O O O Si Si O O O Si Si O Si O O Si O O O Si Si Si O Si O O Si O O O O O O O O Si O Si O O Si Si O Si O Si Si O Si O O O Hf O O Hf O O Hf O O O Hf O O Hf Hf Hf O O Hf Hf O O O Hf Hf O O O O O O O Hf O Hf Hf Hf O O O O O O O Hf O O Hf O O Hf O Hf O O O Hf Hf O Hf O O O O O O O O Hf Hf O Al Al O O O O O O Al O V Al O V O O O O O O Al Al", "tags": "1001110110101101100000101001101011100010000010100111001000101100001101112212211111121222211122112122221221111212122211112211211111112121122221211111111111111111111111", "positions_angstrom": [[6.212, 8.247, 12.791], [8.244, 7.063, 5.166], [1.873, 1.411, 6.985], [2.834, 2.373, 14.108], [5.16, 4.265, 10.288], [2.455, 6.368, 10.203], [1.326, 9.439, 7.254], [5.768, 6.709, 12.848], [9.974, 2.657, 9.663], [7.905, 9.722, 8.461], [6.288, 0.846, 11.963], [9.821, 8.393, 6.444], [8.59, 9.957, 12.156], [1.812, 2.811, 12.877], [4.308, 3.884, 6.374], [2.865, 0.919, 11.473], [6.094, 2.081, 9.534], [9.495, 9.501, 8.791], [7.973, 9.884, 5.25], [5.726, 4.216, 5.651], [7.394, 2.097, 5.518], [3.8, 10.243, 7.479], [9.095, 1.668, 13.452], [7.485, 3.846, 7.567], [7.225, 5.781, 9.232], [7.238, 3.66, 5.954], [0.405, 1.994, 6.734], [0.945, 2.643, 10.389], [6.642, 5.846, 11.77], [1.698, 5.361, 7.721], [5.922, -0.17, 15.696], [2.68, 9.256, 8.102], [6.863, 3.342, 13.861], [3.27, 10.048, 10.762], [9.041, 1.75, 10.681], [7.784, 0.582, 7.58], [1.443, 4.853, 6.19], [3.001, 4.612, 5.68], [4.171, 6.466, 12.468], [8.394, 4.509, 5.176], [8.338, 4.94, 8.425], [3.43, 1.327, 7.374], [1.965, 6.646, 8.66], [0.536, 7.417, 8.717], [6.064, 0.67, 10.334], [4.382, 4.26, 7.978], [9.312, 4.145, 9.472], [0.031, 8.687, 7.847], [7.431, 8.528, 7.422], [2.244, 9.803, 9.546], [0.332, 1.848, 15.878], [4.744, 10.27, 10.193], [0.649, 3.451, 6.097], [0.347, 5.81, 5.387], [7.13, 10.053, 9.813], [4.195, 2.248, 6.287], [9.213, 5.822, 5.702], [9.158, 5.789, 7.329], [6.01, 5.674, 10.291], [9.852, 1.128, 5.854], [3.276, 8.612, 11.505], [1.521, 1.798, 11.67], [8.248, 0.815, 6.026], [3.086, 7.684, 8.041], [8.273, 8.459, 6.007], [10.147, 2.132, 8.13], [3.662, 7.095, 11.049], [4.862, 3.139, 9.15], [3.798, 1.894, 8.847], [9.357, 0.84, 12.037], [4.316, 2.284, 13.507], [4.982, 6.929, 10.082], [8.827, 0.717, 21.53], [4.904, 9.554, 22.231], [2.108, 9.459, 19.856], [3.63, 2.411, 23.429], [5.103, 5.874, 21.919], [9.998, 9.711, 19.525], [9.14, 7.628, 21.074], [3.29, 4.058, 19.388], [10.272, 8.825, 14.654], [7.335, 2.05, 18.608], [9.81, 1.791, 18.938], [2.523, 7.437, 23.175], [10.131, 9.867, 17.098], [0.735, 4.087, 21.736], [4.997, 2.341, 21.888], [7.457, 0.674, 23.067], [0.066, 6.083, 21.718], [6.826, 9.955, 17.017], [7.512, 9.224, 19.259], [8.566, 0.147, 18.17], [2.283, 4.09, 23.038], [3.084, 9.392, 23.624], [8.65, 3.457, 21.186], [6.835, 6.632, 20.876], [10.165, 2.285, 21.996], [3.24, 0.568, 19.434], [5.702, 7.822, 22.72], [6.552, 5.662, 23.416], [3.489, 3.994, 21.393], [6.018, 4.06, 21.512], [1.363, 7.731, 18.29], [8.417, 9.195, 23.029], [0.829, 8.032, 22.266], [0.513, 5.852, 18.276], [8.96, 3.802, 15.243], [1.034, 10.161, 15.478], [8.55, 3.651, 19.154], [7.678, 7.296, 22.59], [0.454, 0.631, 12.032], [8.826, 2.344, 23.548], [0.941, 5.953, 16.04], [1.152, 2.42, 23.601], [1.254, 5.846, 23.48], [0.807, 0.428, 22.06], [4.138, 8.246, 17.905], [8.029, 7.067, 19.246], [6.598, 4.52, 16.281], [9.351, 6.99, 17.551], [9.914, 9.524, 21.467], [3.557, 7.464, 21.517], [2.185, 8.703, 15.871], [5.57, 2.106, 17.77], [5.841, -0.269, 23.806], [5.499, 5.72, 17.633], [4.586, 2.322, 19.741], [2.06, 2.366, 19.459], [9.612, 5.582, 19.811], [3.088, 7.676, 19.518], [0.827, 2.412, 17.815], [4.771, 9.15, 20.096], [7.589, 3.988, 22.914], [4.56, 3.84, 17.762], [6.12, 0.613, 21.502], [4.423, 5.861, 19.441], [1.791, 5.873, 19.977], [6.351, 2.427, 23.397], [8.982, 5.72, 22.926], [3.507, 0.615, 21.553], [3.708, 5.702, 23.438], [9.895, 7.145, 15.579], [2.382, 0.81, 23.199], [2.011, 4.378, 17.736], [5.93, 1.811, 13.684], [3.732, 8.073, 16.204], [3.834, 6.218, 16.286], [5.456, 1.417, 15.859], [10.015, 4.024, 17.838], [6.663, 0.15, 14.249], [2.692, 3.554, 15.221], [1.808, 0.453, 17.788], [6.986, 9.772, 12.726], [8.496, 6.132, 14.687], [7.25, 4.774, 14.76], [0.874, 9.464, 18.43], [7.218, 5.074, 18.707], [9.266, 2.189, 15.139], [4.92, 9.112, 15.466], [2.341, 0.898, 14.598], [6.457, 7.416, 17.981], [8.337, 1.364, 16.252], [4.765, 0.322, 18.178], [5.992, 5.952, 14.265], [5.764, 9.121, 18.501], [2.49, 5.026, 16.064]]}, "run_times": ["melt and quench of 2 cells with the learned potential PET-MAD, 64 runs (166 atoms): 2,394 to 5,449 s each on 4 vCPUs (AMD EPYC, Intel Xeon).", "r²SCAN relaxation, 128 runs (166 atoms): 111 to 646 s each on 16 vCPUs (AMD EPYC, Intel Xeon).", "HSE06 single point, 4 runs (166 atoms): 408 to 1,117 s each on 16 vCPUs (AMD EPYC, Intel Xeon)."]}